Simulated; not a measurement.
{"formula": "Ba2GeTe4", "space_group": "Ama2", "property": "large polarons", "method": {"name": "r²SCAN+rVV10, by Fröhlich's model and Feynman's solution of it, from the band masses, the Born charges and the vibrations at Γ, with the response to a field in r²SCAN", "program": "dft", "known_error": "In our tests on six simple semiconductors and halides, the electrons' coupling lay within 20% of the value that follows from measurements in five (listed by Devreese, arXiv:cond-mat/0004497) and was half of it in CuCl (whose measured phonon we took from memory), and holes, edges of d or f bands and compounds of Pb, Bi or Po weren't tested."}, "notes": ["Spin–orbit coupling is left out. Where an edge is made of the levels of Te, other than s levels, it can change that carrier's mass severalfold, and the other values change with the mass.", "Masses are in electron masses, at the polar phonons' energy from each band edge, and α is the Fröhlich coupling. The model leaves out short-range forces, which can trap a carrier whatever its α.", "Here k is in the reciprocal vectors of the cell that is given.", "The remaining notes are on the crystal's structure and ground state.", "Without spin–orbit coupling, a narrow gap in r²SCAN+rVV10 of a compound of Sb, Te, Hg or Tl can be too wide as well as too narrow.", "With spin–orbit coupling a gap in r²SCAN+rVV10 is usually too narrow, so it needn't be nearer the real one than the gap without."], "caution": "Some of these results are doubtful; see the notes after them.", "values": {"electron_frohlich_coupling": null, "electron_polaron_binding_meV": null, "electron_polaron_mass_m_e": null, "hole_frohlich_coupling": null, "hole_polaron_binding_meV": null, "hole_polaron_mass_m_e": null, "mean_longitudinal_polar_phonon_meV": null}, "structure": {"cell": {"a": 11.383, "b": 11.529, "c": 8.26}, "sites": [["Ba", "4a", 0, 0, 0], ["Ba", "4b", 0.25, 0.1984, 0.4372], ["Ge", "4b", 0.25, 0.2781, 0.9632], ["Te", "4b", 0.25, 0.0798, 0.8104], ["Te", "4b", 0.25, 0.4317, 0.7321], ["Te", "8c", 0.0583, 0.2922, 0.1345]], "relaxed_in": "r²SCAN+rVV10", "starting_structure": "a calculated one, made by putting other elements into a structure from the Materials Project or the Crystallography Open Database and relaxing it with the learned potential PET-OMat"}, "ground_state": {"method": "r²SCAN+rVV10", "program": "dft", "energy_above_hull_meV_per_atom": 37, "magnetic_order": "none"}, "notes_on_the_results": {"notes": ["A polar vibration is so soft that the coupling depends on small errors in the forces. The lowest polar one lies at 30 cm⁻¹, and its kinetic energy is 51% Te and 48% Ba. Adding (2.5 meV)² to the square of each vibration's energy changes the coupling by more than our limit of 8%.", "ε∞ is 7.11 and ε₀ is 12.1, and 1/ε∞ − 1/ε₀, as a mean over directions, is 0.0582. The longitudinal polar modes that screen most lie between 5 and 28 meV. One mean stands for them only roughly. Of all this, only ε∞ counts as a value.", "Electrons, at the zone-boundary point k = (0, 1, 0): the conductivity mass is 0.32, and α uses ⟨√m⟩² = 0.33. Summed over the polar modes, α is 1.12, and with a mean phonon of 13 meV the length √(ħ/2mω) is 29.7 Å. The polaron is bound by 15.0 meV, and its mass is 0.40. None of these numbers for the electrons counts as a value, since they rest on that soft vibration.", "Holes, at Γ: the conductivity mass is 0.62, and α uses ⟨√m⟩² = 0.78. Summed over the polar modes, α is 1.72, and with a mean phonon of 13 meV the length √(ħ/2mω) is 19.3 Å. The polaron is bound by 23.0 meV, and its mass is 1.0. With the band's anisotropy, the coupling is taken to add to the polaron's mass as α = 2.47 would in a round band. By direction and band, the masses run from about 0.24 to 2.9 or more, so one mass stands for them only roughly. Another valley at the zone-boundary point k = (0, 1, 0), 0.13 eV further from the gap, is left out. None of these numbers for the holes counts as a value, since they rest on that soft vibration.", "With so narrow a calculated gap, ε∞ and a light band's mass can be far off, and the polarons' values with them."]}, "run_times": {"this_property": ["r²SCAN+rVV10 finite-difference Γ-point phonons with their ground state (14 atoms, 48 k-points): 6.0 min on 16 vCPUs (Intel Xeon).", "r²SCAN DFPT permittivity and Born charges with their ground state (14 atoms, 48 k-points, further k-points of its own for the field's response): 96 s on 16 vCPUs (Intel Xeon).", "r²SCAN+rVV10 single point with band energies, 2 runs (14 atoms, 48 k-points, bands at 56 k-points): 38 to 60 s each on 16 vCPUs (Intel Xeon).", "r²SCAN+rVV10 single point with band energies, 2 runs (14 atoms, 48 k-points, bands at 4 k-points): 57 to 65 s each on 4 vCPUs (Intel Xeon).", "Together these used 2.6 vCPU-hours."]}}